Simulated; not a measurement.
{"formula": "BaVAs2O8", "space_group": "P2_1/c", "property": "surface energy and band edges", "of": {"face": "(0 1 0)", "termination": "O, with O at 0.83 Å, As at 1.19 Å and O at 2.10 Å beneath it as cut"}, "method": {"name": "r²SCAN+U (U = 1 eV on V) on a slab, with HSE06 for the band edges that are marked so", "program": "dft", "known_error": "Magnets with a gap are untested, and on ten faces of other crystals ionisation energies were on average 0.8 eV too low in r²SCAN and 0.4 eV off in HSE06, and up to 1.7 and 1.1 too low. No slab in those tests had a U."}, "notes": ["The slab was started in the crystal's magnetic order, and no other was tried at the face.", "The band edges are the crystal's own, and leave out the face's states in the gap.", "The moments are sizes, for each element's outermost atoms, however deep those lie. Each is within a sphere whose radius is about 0.4 of its atom's shortest bond, so a change in that bond at the face changes the value by that alone.", "The cut isn't flat, but goes round some atoms.", "The cut breaks 8.6 Ba–O (2.76 to 2.89 Å) and 4.3 V–O (2.02 Å) bonds per nm², for the two new faces together.", "In the slab's middle, the orbitals that have a U started from the crystal's own filling. Near its faces they went on from a thinner slab's, which had started from that too. The free atoms were slightly shaken. The outer ions' other fillings weren't searched, and one may lie lower.", "The slab is bare and stoichiometric. A learned potential (PET-OMat) chose its cut and starting positions, from which r²SCAN+U relaxed it, with its middle held. A reconstruction may have been missed.", "The remaining notes are on the crystal's structure and ground state.", "A real form can lie above another if it is made at high pressure or temperature. DFT can also misrank two forms, as r²SCAN puts rutile above anatase, and hcp Co above bcc.", "r²SCAN+U can choose the wrong magnetic order, or give one to a crystal that really has none.", "A U can give moments to a compound with one d electron that really has none, as it does the metal SrVO₃, and VO₂, whose ions really pair."], "caution": "Some of these results are doubtful; see the notes after them.", "values": {"surface_energy_J_per_m2": 0.81, "ionisation_energy_eV": 7.63, "electron_affinity_eV": 5.12, "ionisation_energy_hse06_eV": 8.73, "electron_affinity_hse06_eV": 4.58, "gap_at_face_eV": 2.08, "filled_surface_states_above_valence_top_eV": 0.26, "empty_surface_states_below_conduction_bottom_eV": 0.17, "tensile_surface_stress_averaged_over_directions_N_per_m": 0.3, "outer_atoms_move_out_from_slab_middle_A": {"O": 0.13}, "moment_within_spheres_of_topmost_atoms_μB": {"V": 0.68}, "their_moment_within_spheres_in_the_crystal_μB": {"V": 0.7}}, "structure": {"cell": {"a": 7.58, "b": 14.676, "c": 6.781, "beta": 115.24}, "sites": [["Ba", "4e", 0.1794, 0.1222, 0.2132], ["V", "4e", 0.4807, 0.6498, 0.7006], ["As", "4e", 0.1678, 0.6814, 0.8984], ["As", "4e", 0.279, 0.5368, 0.2777], ["O", "4e", 0.0436, 0.1962, 0.8105], ["O", "4e", 0.1138, 0.6093, 0.076], ["O", "4e", 0.1511, 0.5124, 0.4169], ["O", "4e", 0.242, 0.7176, 0.5232], ["O", "4e", 0.3562, 0.6213, 0.8892], ["O", "4e", 0.3445, 0.0442, 0.6467], ["O", "4e", 0.3666, 0.2295, 0.6816], ["O", "4e", 0.4808, 0.5987, 0.43]], "relaxed_in": "r²SCAN+U (U = 1 eV on V)", "starting_structure": "a measured one from the Crystallography Open Database", "slab": {"atoms": 96, "thickness_A": 29.4, "surface_cell": {"a": 6.78, "b": 7.58, "gamma": 115.2}}}, "ground_state": {"method": "r²SCAN+U", "program": "dft", "energy_above_hull_meV_per_atom": 9, "magnetic_order": "antiferromagnetic", "kind_of_order_is_decided_in_this_method": false}, "notes_on_the_results": {"notes": ["In HSE06 the crystal and the slab may have their open shells in different states, so its band edges are less sure.", "The remaining notes are on the crystal's structure and ground state.", "The crystal lies 9 meV per atom above another structure of this formula, one from Alexandria in space group C2/m.", "The magnetic order is undecided, since the lowest states are too close to rank with confidence.", "The gap depends on the order: in r²SCAN+U and on the same k-points, another state, with a net moment of 0.5 μB per formula unit, has a gap that is 0.13 eV narrower."]}, "run_times": {"this_property": ["The learned potential PET-OMat, first guess at the structure, which DFT may not use (48 atoms): 16 s on 4 vCPUs (AMD EPYC).", "The learned potential PET-OMat, screening and relaxations of candidate slabs, 4 runs: from 3.5 min (at most 96 atoms, 1 face) to 31 min (at most 200 atoms, 6 faces) on 16 vCPUs (AMD EPYC), summing to 58 min.", "r²SCAN+U relaxation in a fixed cell, 9 runs (spin-polarised): from 84 s (48 atoms, 18 k-points, 7 steps) to 9.5 min (144 atoms, 6 k-points, cell with vacuum, 7 steps) on 16 vCPUs (AMD EPYC), summing to 35 min.", "r²SCAN+U single point, 12 runs (spin-polarised): from 21 s (48 atoms, 4 k-points, cell with vacuum) to 4.2 min (144 atoms, 6 k-points, cell with vacuum) on 16 vCPUs (AMD EPYC), summing to 18 min.", "r²SCAN+U single point with band energies, 4 runs (spin-polarised): from 24 s (48 atoms, 12 k-points, bands at 1 k-point) to 10 min (144 atoms, 6 k-points, bands at 17 k-points, cell with vacuum) on 16 vCPUs (AMD EPYC), summing to 25 min.", "HSE06 single point with band energies (48 atoms, 12 k-points, bands at 2 k-points, spin-polarised): 1.8 min on 32 vCPUs (AMD EPYC).", "HSE06 single point, 2 runs (96 atoms, 2 k-points, spin-polarised, cell with vacuum): 44 to 51 min each on 32 vCPUs (AMD EPYC).", "HSE06 single point (48 atoms, 4 k-points, spin-polarised, cell with vacuum): 43 min on 16 vCPUs (AMD EPYC).", "Together these used 100 vCPU-hours.", "These runs were for 3 cuts of its faces together."]}}